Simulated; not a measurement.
{"formula": "Ag2ZnGeS4", "space_group": "Pmn2_1", "property": "Seebeck coefficient against doping and temperature", "of": {"carriers": "electrons"}, "method": {"name": "Boltzmann equation at a constant relaxation time, on HSE06's bands with spin–orbit coupling, as our own script fitted them to its levels and r²SCAN's", "program": "The DFT code and BoltzTraP2 26.3.1", "known_error": "In our only tests with gaps over 1 eV in r²SCAN, on three oxides and TiCoSb, whose gaps reach 2.2 eV, it fell short of all 14 measured coefficients, typically by a third."}, "notes": ["BoltzTraP2 interpolated the bands from 116 k-points that symmetry leaves distinct, and misses further points near the edges by about 1 meV.", "Each mass is that of one parabolic band with as many electrons and the same conductivity or Seebeck coefficient.", "The values without an axis are for grains of all orientations side by side.", "While one sign of carrier conducts, the coefficient depends on how the relaxation time changes with energy, and not on its length. The second set of values has scattering in proportion to the density of states, which in doped crystals missed measurements by more, nearly always falling short, and sometimes had the wrong sign.", "Doping only moves the Fermi level in the static crystal's bands, which is crude at 10²¹ per cm³. Phonon drag and polarons are left out, and whether the crystal can be so doped or so heated isn't calculated.", "The remaining notes are on the crystal's structure and ground state.", "r²SCAN puts Cu's and Ag's filled d levels too high, so such a compound's gap is typically 0.6 to 1.1 eV too narrow, and can close."], "caution": "Some of these results are doubtful; see the notes after them.", "structure": {"cell": {"a": 7.454, "b": 7.086, "c": 6.503}, "sites": [["Ag", "4b", 0.242, 0.1668, 0], ["Zn", "2a", 0, 0.3572, 0.4791], ["Ge", "2a", 0, 0.6607, 0.9846], ["S", "2a", 0, 0.3774, 0.8408], ["S", "2a", 0, 0.6516, 0.3269], ["S", "4b", 0.2446, 0.823, 0.8866]], "relaxed_in": "r²SCAN", "starting_structure": "a calculated one from the Alexandria database"}, "values": {"net_doping_per_cm3": [1e+18, 1e+19, 1e+20, 1e+21], "seebeck_coefficient_microvolt_per_K": {"300 K": [-294, -122, -32, null], "600 K": [-385, -197, -65, null], "900 K": [-442, -250, -98, null]}, "seebeck_coefficient_with_scattering_by_density_of_states_microvolt_per_K": {"300 K": [-242, -83, -10, null], "600 K": [-330, -146, -23, null], "900 K": [-381, -190, -39, null]}, "seebeck_coefficient_by_axis_microvolt_per_K": {"a": {"300 K": [-294, -123, -35, null], "600 K": [-387, -200, -70, null], "900 K": [-447, -256, -110, null]}, "b": {"300 K": [-294, -122, -32, null], "600 K": [-385, -197, -64, null], "900 K": [-441, -248, -94, null]}, "c": {"300 K": [-293, -121, -30, null], "600 K": [-383, -195, -60, null], "900 K": [-437, -244, -88, null]}}, "conductivity_over_relaxation_time_1e18_per_ohm_m_s": {"300 K": [0.13, 1.2, 9.6, null], "600 K": [0.12, 1.2, 9.3, null], "900 K": [0.11, 1.1, 8.8, null]}, "conductivity_over_relaxation_time_by_axis_1e18_per_ohm_m_s": {"a": {"300 K": [0.14, 1.3, 11, null], "600 K": [0.13, 1.3, 11, null], "900 K": [0.12, 1.2, 10, null]}, "b": {"300 K": [0.12, 1.2, 8.9, null], "600 K": [0.11, 1.1, 8.7, null], "900 K": [0.1, 1.0, 8.1, null]}, "c": {"300 K": [0.13, 1.2, 8.9, null], "600 K": [0.12, 1.1, 8.6, null], "900 K": [0.11, 1.0, 8.0, null]}}, "fermi_level_above_the_conduction_band_bottom_eV": {"300 K": [-0.02, 0.07, 0.32, null], "600 K": [-0.1, 0.04, 0.31, null], "900 K": [-0.2, -0.01, 0.28, null]}, "conductivity_mass_in_electron_masses": {"300 K": [0.22, 0.23, 0.29, null], "600 K": [0.24, 0.24, 0.3, null], "900 K": [0.26, 0.26, 0.32, null]}, "seebeck_mass_in_electron_masses": {"300 K": [0.21, 0.21, 0.23, null], "600 K": [0.22, 0.22, 0.24, null], "900 K": [0.22, 0.23, 0.25, null]}, "highest_power_factor_over_relaxation_time_1e10_W_per_m_K2_s": {"300 K": 1.8, "600 K": 4.9, "900 K": 8.8}, "doping_at_that_power_factor_per_cm3": {"300 K": 9e+18, "600 K": 2e+19, "900 K": 3e+20}, "seebeck_coefficient_at_that_power_factor_microvolt_per_K": {"300 K": -131, "600 K": -136, "900 K": -69}, "with_a_coefficient_of_at_least_100_microvolt_per_K": {"highest_power_factor_over_relaxation_time_1e10_W_per_m_K2_s": {"900 K": 8.8}, "doping_at_that_power_factor_per_cm3": {"900 K": 5e+19}, "seebeck_coefficient_at_that_power_factor_microvolt_per_K": {"900 K": -137}}, "gap_of_these_bands_eV": 1.89}, "ground_state": {"method": "r²SCAN", "program": "dft", "energy_above_hull_meV_per_atom": 13, "magnetic_order": "none"}, "notes_on_the_results": {"notes": ["The bands are r²SCAN's, corrected by a fit to HSE06's own levels at 38 k-points. Near the edges the fit misses a point that is left out of it by about 2 meV, on average.", "The bands have a gap of 1.89 eV, against a gap of 1.19 eV in r²SCAN with spin–orbit coupling.", "Within 0.3 eV of their bottom, the conduction bands have minima at Γ (one valley).", "A null Seebeck coefficient at one doping is where the Fermi level would lie over 0.5 eV beyond the gap, which wasn't calculated.", "The highest power factor is sought among the dopings of 10¹⁷ to 10²¹ per cm³ that give the coefficient the carriers' own sign, and leave the Fermi level within 0.5 eV of the gap. At 900 K it is still rising at one of those limits. At 900 K its coefficient is under 100 μV/K in size, so the carriers' own conduction of heat would leave a poor thermoelectric.", "The remaining notes are on the crystal's structure and ground state.", "The crystal lies 13 meV per atom above another structure of this formula, one from the Materials Project in space group I-4."]}, "run_times": {"this_property": ["r²SCAN+SOC single point with band energies, 4 runs (16 atoms, 36 k-points): from 20 s (bands at 8 k-points) to 74 s (bands at 78 k-points) on 16 vCPUs (AMD EPYC), summing to 2.7 min.", "Gaussian-process model of a hybrid's correction to the bands, 3 runs: 1 to 2 s each on 4 vCPUs (Intel Xeon), summing to 4 s.", "HSE06+SOC single point with band energies, 5 runs (16 atoms, 3×3×3 k-mesh, bands at 6 k-points, light settings): 2.1 to 2.4 min each on 32 vCPUs (AMD EPYC), summing to 11 min.", "BoltzTraP2, band interpolation and Boltzmann transport (16 atoms, 16 bands, 116 irreducible k-points): 4 s on 4 vCPUs (Intel Xeon).", "BoltzTraP2, band interpolation and search for valleys (16 atoms, 16 bands, 116 irreducible k-points): 2 s on 4 vCPUs (Intel Xeon).", "Together these used 6.8 vCPU-hours."]}}